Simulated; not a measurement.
{"step": "Mo(NH2)I* → Mo(NH2)* + I*", "face": "β-Mo₂N(001)", "about": "Part of a network of reactions for the thermal atomic layer deposition of Mo2N on itself. The slab was cut from the crystal at rev-vdW-DF2's lattice (a = 4.244, c = 7.987 Å), and is 10.3 Å thick, with its lowest 67% of atoms held and Mo and N outermost. In rev-vdW-DF2 it had the lowest surface energy of 12 endings with the film's own formula, of 8 low-index faces that aren't polar, each in its smallest cell. In rev-vdW-DF2's tests of this slab with Cl, CO and an adatom, a finer k-mesh than the energies' moved an energy of adsorption by up to 0.03 eV (1.3%), a wider cell (where the site was the same) by 0.01 eV (0.4%), and more held layers by 0.01 eV (0.6%), where the percentages are of those energies' mean size. In rev-vdW-DF2 3.5% of the bulk crystal's phonon modes are imaginary, down to 125i cm⁻¹, so it may distort, though this slab didn't. By that functional's static energies this ending would take up more N wherever the film is stable, so a lone fragment here binds to a face that would probably be partly covered. Vibrations are taken on a rigid slab, so by the reduced mass the stretch of a bond to one of its N, other than H's, can be a quarter or more too low. The film is taken to be this form of the crystal, though it may grow in another, or be amorphous.", "method": "Plane-wave PAW DFT in our DFT code. rev-vdW-DF2 made the structures and vibrations, from starts that learned potentials proposed, and r²SCAN+rVV10, optB88-vdW and RPBE are single points on those structures. optB88-vdW is close kin to rev-vdW-DF2, so their agreement shows little, and RPBE has no dispersion, so it binds large fragments too weakly. A star marks what is adsorbed. Each fragment is alone in its cell on a clean face, where a film that grows is crowded and rough. Energies are electronic, with no zero-point energy unless they say so. The slab is Mo72N36, with its lowest 72 atoms held, in a cell of 1.08 nm² by 25 Å, with a dipole correction. Its k-mesh is 2×2 shifted for structures and 3×3 shifted for energies, which are extrapolated from a Gaussian smearing of 0.2 eV. Each energy had a search for lower electronic states. rev-vdW-DF2's also tested for a magnet, and the other methods have spin only where it found one. Wavenumbers are with the slab held still, so by the reduced mass the stretch of a bond to one of its atoms is too low, by up to about half where that atom is much the lighter. Reactants and products are each at their lowest found, and apart, from runs that aren't among those timed here. Atoms count as bonded within 1.22 times the sum of their covalent radii plus 0.1 Å, and hollows of different stacking aren't told apart.", "search": "The learned potential PET-MAD began 18 scans and 40 guesses with the bonds half made, and refined the lowest, which it also tried at 24 other places. Another learned potential climbed from 32 copies of the lowest tops. DFT tried 3 of the lowest paths, and a lower one may exist. Moves between sites and conformers are taken to be faster than the step. One calculator jumped between all these structures, which is the likely cause of any warning on its trajectory's energy.", "known_errors": ["Against 15 barriers of small molecules on Ru, Rh, Ir and NiAl, derived from measurements (three are those of functionals that match molecular beams, one of them RPBE), the mean absolute error was 0.41 eV (46% of the mean size) in rev-vdW-DF2, 0.50 (55%) in r²SCAN+rVV10, 0.35 (39%) in optB88-vdW and 0.16 (18%) in RPBE. On average rev-vdW-DF2 put the 7 from the gas 0.56 eV (77%) too low, the 5 splittings on the surface 0.29 eV (31%) too low and the 3 recombinations 0.28 eV (22%) too high. In rev-vdW-DF2, 29 differences between them of over 0.2 eV (0.87 on average) were 58% off, and 86% had the right sign. So rev-vdW-DF2 missed our pass mark (0.2 eV and 25%, with differences under 50% off and 85% right in sign). RPBE met it. Trends between faces are barely tested. No measured case had a halogen, a precursor or a large ligand, or was on Mo or a silicide.", "In all 26 whole reactions that were checked against tabulated enthalpies (of metal halides, carbonyls and RuO₄), all four methods put the way from the gaseous precursor to the film too far uphill, by a mean 1.6 to 1.9 eV a molecule (47% to 57% of the mean size). Their spread doesn't show this error, and how it's shared among the steps is unknown.", "A random 162 steps were searched again on PET-MAD alone, about three times as hard and from another seed. In rev-vdW-DF2 its top was over 0.1 eV lower (about 14% of a typical barrier) in 24, and that much higher in 11. Only 10 of the lower ones were converged saddles that lead to the products, and those were at most 0.5 eV lower.", "As a test of the program alone, VASP made r²SCAN+rVV10 single points on the same structures for 1099 steps of smaller fragments without spin. Its barriers differed from our DFT code's by a mean 0.004 eV (0.6% of their mean size), and by at most 0.03."], "outcome": "The top is a saddle that was converged on DFT's forces, with a negative curvature along its mode. DFT relaxations from its two sides gave the structures before and after it. Those could stop at 0.05 eV/Å, so either may be a shelf and no true minimum.", "top_above_the_reactants_eV": {"rev-vdW-DF2": 0.28, "r²SCAN+rVV10": 0.31, "optB88-vdW": 0.31, "RPBE": 0.41, "range": "0.13 eV, 40% of their mean size (0.03 eV without RPBE)"}, "reaction_energy_eV": {"rev-vdW-DF2": 0.13, "r²SCAN+rVV10": 0.12, "optB88-vdW": 0.24, "RPBE": 0.41, "range": "0.29 eV, 129% of their mean size (0.12 eV without RPBE)", "signs": "agree"}, "rates": {"about": "By transition-state theory, at kT/h over the highest in free energy of the top and the two sides, with no tunnelling, diffusion or count of equivalent paths. Where two fragments meet, a constant is per site, and is to be multiplied by both coverages. The adsorbate's atoms vibrate harmonically on a rigid slab, with imaginary modes and those under 50 cm⁻¹ raised to that, which understates the entropy of what is loosely bound.", "°C": [200, 300, 400], "forward": {"rev-vdW-DF2_zero_point_change_to_the_top_eV": -0.01, "rev-vdW-DF2_prefactor_over_the_top_at_300_°C_per_s": "2.6e+12", "log10_rate_constant_per_s": {"rev-vdW-DF2": [9.6, 10.1, 10.4], "r²SCAN+rVV10": [9.2, 9.8, 10.2], "optB88-vdW": [9.2, 9.8, 10.2], "RPBE": [8.1, 8.9, 9.4], "range": [1.5, 1.2, 1.0], "range_without_RPBE": [0.4, 0.3, 0.2]}}, "backward": {"rev-vdW-DF2_zero_point_change_to_the_top_eV": -0.01, "rev-vdW-DF2_prefactor_over_the_top_at_300_°C_per_s": "1.7e+12", "log10_rate_constant_per_s": {"rev-vdW-DF2": [10.7, 11.0, 11.2], "r²SCAN+rVV10": [10.3, 10.6, 10.9], "optB88-vdW": [11.5, 11.6, 11.7], "RPBE": [12.3, 12.3, 12.3], "range": [2.0, 1.7, 1.4], "range_without_RPBE": [1.2, 1.0, 0.8]}}}, "in_rev-vdW-DF2": {"apart": {"Mo(NH2)I*": "Mo to 4 Mo; I to 1 Mo; N to 1 Mo", "Mo(NH2)*": "Mo to 5 Mo and 1 N; N to 1 Mo", "I*": "I to 4 Mo"}, "along_the_path": {"before": {"eV_against_the_top_on_the_structures_mesh": -0.28, "parting_Mo1–I2_Å": 2.77, "bonded": "Mo to 4 Mo; I to 1 Mo; N to 1 Mo"}, "top": {"eV_against_the_top_on_the_structures_mesh": 0.0, "parting_Mo1–I2_Å": 3.69, "bonded": "Mo to 4 Mo; I to 2 Mo; N to 1 Mo"}, "after": {"eV_against_the_top_on_the_structures_mesh": -0.12, "parting_Mo1–I2_Å": 4.13, "bonded": "Mo to 5 Mo; I to 4 Mo; N to 1 Mo"}}, "at_the_top": {"bonds_to_the_slab_Å": {"Mo1–Mo(s)": [2.25, 2.71, 2.84, 3.12], "I2–Mo(s)": [2.84, 2.95], "N3–Mo(s)": [2.16]}, "own_bonds_Å": {"Mo1–N3": 2.09, "N3–H4": 1.02, "N3–H5": 1.03}, "bader_charge_e": -0.54, "bader_charges_e": {"Mo1": 0.4, "I2": -0.46, "N3": -1.19, "H4": 0.36, "H5": 0.35}, "work_function_eV": {"clean": 4.15, "with_it": 3.75}, "d_band_centre_of_the_bonded_atoms_when_clean_eV": -0.29, "largest_move_of_a_slab_atom_Å": 0.22, "wavenumbers_cm-1": "19i 54 89 108 113 185 217 385 498 604 693 703 1474 3305 3405", "structure_Å": "Mo1 0.00 0.00 1.52; I2 2.73 -2.43 2.03; N3 -1.06 1.75 1.96; H4 -0.60 2.52 2.43; H5 -1.98 1.58 2.40; Mo(s) -1.19 -0.92 -0.15; Mo(s) 1.70 1.90 -0.27; Mo(s) -1.15 1.95 -0.19; Mo(s) 1.86 -0.93 -0.22; Mo(s) 1.80 -3.95 -0.32"}}, "doubts": ["Some of these results are doubtful; see the notes after them."], "notes_on_the_results": {"doubts": ["Mo(NH2)I* had the program's warning on its electronic state: density in vacuum."]}, "run_times": ["a search for a fragment's poses with the learned potential PET-MAD (113 atoms): 595 s on 16 vCPUs (Intel Xeon).", "a search for a step's saddles with the learned potential PET-MAD (113 atoms): 753 s on 16 vCPUs (AMD EPYC).", "rev-vdW-DF2 search for a saddle and its ends in our DFT code, with the learned potential PET-MAD choosing the steps, 2 runs (113 atoms): 518 to 2,125 s each on 16 vCPUs (AMD EPYC, Intel Xeon).", "rev-vdW-DF2 relaxation of a slab in our DFT code (108 atoms): 56 s on 16 vCPUs (AMD EPYC).", "rev-vdW-DF2 single point on a slab in our DFT code, with a search for lower electronic states, 3 runs (108 to 113 atoms): 35 to 750 s each on 16 vCPUs (AMD EPYC, Intel Xeon).", "r²SCAN+rVV10 single point on a slab in our DFT code, with a search for lower electronic states, 2 runs (108 to 113 atoms): 236 to 332 s each on 16 vCPUs (AMD EPYC, Intel Xeon).", "optB88-vdW single point on a slab in our DFT code, with a search for lower electronic states, 2 runs (108 to 113 atoms): 140 to 247 s each on 16 vCPUs (Intel Xeon).", "RPBE single point on a slab in our DFT code, with a search for lower electronic states, 2 runs (108 to 113 atoms): 63 to 180 s each on 16 vCPUs (AMD EPYC, Intel Xeon).", "searches for saddles and their ends with a learned potential, and not DFT (113 atoms): 25 s on one shared H100.", "rev-vdW-DF2 force constants of an adsorbate by finite differences in our DFT code (113 atoms): 696 s on 16 vCPUs (Intel Xeon)."]}